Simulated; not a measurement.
{"formula": "Ba2Mg4Zn3Ga", "space_group": "P-4m2", "property": "relaxed structure and formation energy", "method": {"name": "r²SCAN", "program": "dft", "known_error": "On alloys and other crystals with few anions or none in our tests, it missed measured formation enthalpies by 0.05 eV per atom and volumes by 1.5% on average. Its competing phases and elements may have used any of our builds. Put on one zero, their energies agreed within 0.13 meV per atom in nine of ten, but about one magnetic run in fifty ended in another state."}, "notes": ["A learned potential took the relaxation's first steps, and DFT finished it. No distortion of lower symmetry was looked for, except any that an order of spins or orbitals brings, so the crystal may be unstable against one.", "The hull is built from a list of measured and predicted phases of these elements, in the same method. Most of those were relaxed by a learned potential and then loosely by DFT, which in a few left the potential's cell as it was.", "The states at the Fermi level are averaged over about 0.1 eV.", "A label such as Mg1 counts that element's sites, in the structure's order.", "Our list of phases has no other structure of this formula, so none was compared.", "r²SCAN can give a metal moments that are too large, or that the real one lacks, and can choose the wrong order."], "caution": "Some of these results are doubtful; see the notes after them.", "values": {"formation_energy_eV_per_atom": -0.15, "energy_above_hull_meV_per_atom": 83, "cohesive_energy_eV_per_atom": 1.97, "band_gap_eV": 0.0, "states_at_fermi_level_per_eV_per_atom": 0.56, "unenhanced_sommerfeld_coefficient_mJ_per_K2_per_mol_of_atoms": 1.32, "density_g_per_cm3": 4.02, "volume_Å3_per_atom": 26.32, "magnetic_order": "ferromagnetic", "kind_of_order_is_decided_in_this_method": false, "net_moment_μB_per_formula_unit": 0.64, "dimensions_of_bonding": 3, "is_polar": false, "nearest_neighbours_Å": {"Mg–Zn": 2.78, "Mg–Ga": 2.8, "Ba–Zn": 3.57}, "neighbours": {"Ba": "6 Zn (2 at 3.57 and 4 at 3.80 Å), 2 Ga at 3.57 Å and 8 Mg (4 at 3.68 and 4 at 3.78 Å)", "Mg1 and Mg2": "4 Zn at 2.79 Å, 4 Mg at 3.47 Å and 4 Ba at 3.78 Å", "Mg3": "3 Zn (1 at 2.78 and 2 at 2.80 Å), 2 Ga at 2.80 Å and 4 Ba at 3.68 Å", "Zn1": "4 Mg at 2.80 Å, 4 Ga at 3.47 Å and 4 Ba at 3.57 Å", "Zn2": "5 Mg (1 at 2.78 and 4 at 2.79 Å) and 4 Ba at 3.80 Å", "Ga": "4 Mg at 2.80 Å, 4 Zn at 3.47 Å and 4 Ba at 3.57 Å"}, "lowest_mixture_of_other_formulas": [{"formula": "BaMg9Zn2", "space_group": "I4_1/amd", "share_of_atoms": 0.339, "formation_energy_eV_per_atom": -0.113, "structure_is_from": "Alexandria"}, {"formula": "BaMgGa", "space_group": "P4/nmm", "share_of_atoms": 0.3, "formation_energy_eV_per_atom": -0.372, "structure_is_from": "OQMD"}, {"formula": "BaZn5", "space_group": "Cmcm", "share_of_atoms": 0.292, "formation_energy_eV_per_atom": -0.26, "structure_is_from": "the Materials Project"}, {"formula": "BaMg2", "space_group": "P6_3/mmc", "share_of_atoms": 0.069, "formation_energy_eV_per_atom": -0.097, "structure_is_from": "the Materials Project"}], "energy_above_that_mixture_meV_per_atom": 83}, "structure": {"cell": {"a": 4.905, "c": 10.939}, "sites": [["Ba", "2g", 0, 0.5, 0.2632], ["Mg", "1a", 0, 0, 0], ["Mg", "1b", 0.5, 0.5, 0], ["Mg", "2g", 0, 0.5, 0.6243], ["Zn", "1c", 0.5, 0.5, 0.5], ["Zn", "2g", 0, 0.5, 0.8784], ["Ga", "1d", 0, 0, 0.5]], "relaxed_in": "r²SCAN", "before_relaxation": {"source": "a calculated one from the Alexandria database", "space_group": "P-4m2", "cell": {"a": 4.77, "c": 11.787}, "sites": [["Ba", "2g", 0, 0.5, 0.2602], ["Mg", "1a", 0, 0, 0], ["Mg", "1b", 0.5, 0.5, 0], ["Mg", "2g", 0, 0.5, 0.6193], ["Zn", "1c", 0.5, 0.5, 0.5], ["Zn", "2g", 0, 0.5, 0.8612], ["Ga", "1d", 0, 0, 0.5]]}}, "notes_on_the_results": {"notes": ["The formation energy is relative to bcc Ba, hcp Mg, hcp Zn and α-Ga.", "The magnetic order is undecided, since no order with opposed spins was tried."]}, "run_times": {"relaxation_and_ground_state": ["The learned potential PET-MAD, first guess at the structure, which DFT may not use (10 atoms): 17 s on 4 vCPUs (AMD EPYC).", "r²SCAN single point, 5 runs (10 atoms): from 16 s (128 k-points, light settings) to 51 s (128 k-points, spin-polarised, light settings) on 4 vCPUs (AMD EPYC), summing to 2.8 min.", "r²SCAN single point (10 atoms, 384 k-points, spin-polarised): 27 s on 16 vCPUs (AMD EPYC).", "r²SCAN relaxation, 2 runs (10 atoms, 144 k-points, 6 steps): 12 s and 33 s (spin-polarised) on 16 vCPUs (AMD EPYC).", "r²SCAN single point with band energies (10 atoms, 384 k-points, bands at 104 k-points, spin-polarised): 50 s on 16 vCPUs (Intel Xeon).", "Together these used 45 vCPU-minutes."]}}